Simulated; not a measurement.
{"formula": "BiSbOSe2", "space_group": "P4/nmm", "property": "effective masses", "method": {"name": "r²SCAN+rVV10 without spin–orbit coupling or phonons, as the bare bands' conductivity masses, averaged over each edge's carriers at 300 K", "program": "The DFT code and BoltzTraP2 26.3.1", "known_error": "Our tests don't cover masses that fail their checks, or that are from a gap under 0.1 eV."}, "notes": ["The remaining notes are on the crystal's structure and ground state.", "The ground state's two gaps alone don't show whether spin–orbit coupling has inverted the bands.", "Without spin–orbit coupling, the gap in r²SCAN+rVV10 of a compound of Pb, Bi or Po can be far wider than the real one, as it is in PbTe and Bi₂Te₃."], "caution": "Some of these results are doubtful; see the notes after them.", "structure": {"origin_choice": 2, "cell": {"a": 3.995, "c": 14.318}, "sites": [["Bi", "2c", 0.25, 0.25, 0.0866], ["Sb", "2c", 0.25, 0.25, 0.6341], ["O", "2a", 0.75, 0.25, 0], ["Se", "2c", 0.25, 0.25, 0.3907], ["Se", "2c", 0.25, 0.25, 0.8115]], "relaxed_in": "r²SCAN+rVV10", "starting_structure": "a calculated one from the Alexandria database"}, "values": {"electron_mass_mₑ": null, "hole_mass_mₑ": null}, "ground_state": {"method": "r²SCAN+rVV10", "program": "dft", "energy_above_hull_meV_per_atom": 56, "magnetic_order": "none"}, "notes_on_the_results": {"notes": ["Carrier masses, by BoltzTraP2 on the DFT code's bands in r²SCAN+rVV10 without spin–orbit coupling, whose gap is 0.05 eV. They are averaged over the carriers in all of a band edge's valleys at 300 K, with one relaxation time. Below, k is in the reciprocal axes of the conventional cell. The figures in these notes are only a guide, and aren't given as values.", "Electrons, whose edge lies at a point near k = (0.48, 0, 0.11): 0.059 mₑ in the ab plane and 4.43 along c, with a harmonic mean of 0.089. Their density-of-states mass, with all bands and valleys, is 0.88 mₑ. At the edge's own wavevector, the next band lies 0.21 eV higher. Among the states within 0.1 eV of the edge, that vertical distance falls to zero.", "Holes, whose edge lies at a point near k = (0.48, 0, 0.11): 0.021 mₑ in the ab plane and 6.59 along c, with a harmonic mean of 0.032. Their density-of-states mass, with all bands and valleys, is 0.31 mₑ. At the edge's own wavevector, the next band lies 0.25 eV lower. Among the states within 0.1 eV of the edge, that vertical distance falls to about 0.08 eV.", "With a gap under 0.1 eV the masses are unsure, since a slight error in the levels could close it, or change a light mass greatly."]}, "run_times": {"this_property": ["r²SCAN+rVV10 single point with band energies, 2 runs (10 atoms, 128 k-points): 11 s (bands at 2 k-points) and 19 s (bands at 40 k-points) on 4 vCPUs (AMD EPYC).", "r²SCAN+rVV10 single point with band energies, 5 runs (10 atoms, 128 k-points): from 6 s (bands at 124 k-points) to 17 s (bands at 320 k-points) on 16 vCPUs (AMD EPYC), summing to 64 s.", "BoltzTraP2, band interpolation and Boltzmann transport (10 atoms, 6 bands, 619 irreducible k-points): 13 s on 4 vCPUs (AMD EPYC).", "Together these used 20 vCPU-minutes."]}}